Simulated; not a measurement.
{"formula": "Ca2PtSnO6", "space_group": "P2_1/c", "property": "point defect", "of": {"defect": "Ca vacancy"}, "method": {"name": "HSE06 supercell at one k-point, with the atoms held where r²SCAN left them after a search in PBEsol, and corrected for its size", "program": "VASP 6.6.1, with our DFT code for the band gap and the permittivities, and pydefect 0.10.1 for the correction", "known_error": "This sort of defect wasn't checked systematically, but donors' levels deeper than 0.1 eV were 0.3 eV from measured ones on average, and anion vacancies' 0.5 eV; it binds localised holes less deeply than our study in r²SCAN, by up to 2 eV in the widest gaps."}, "notes": ["Charges from +2 to −2 were calculated, in a supercell of 80 atoms whose images lie 10.9 Å apart. There, at one mean-value k-point, away from Γ, VASP relaxed 45 defect structures with PBEsol, and then, with r²SCAN, the best at each charge that the defect held. A relaxation stops, often at its first step in the second functional, once it is predicted to gain under 4 meV more in the first or 8 meV in the second, and that gain is counted. One that runs out of steps may have up to 50 meV left. The size correction (after Kumagai and Oba) uses a static permittivity of 12.8 to 15.7 by axis.", "At a charge of 0 or above, the vacancy's holes can bond the anions around it in many ways. So further starting structures brought those anions together, or moved one towards the empty site. The most promising new structures, if any, were also relaxed in r²SCAN, and count where it finds them clearly lower. A still lower one isn't ruled out.", "In such a compound of Pt, HSE06's gap may be too wide as well as too narrow, and the levels' depths err with it.", "The remaining notes are on the crystal's structure and ground state.", "In our tests on compounds of Rh, Ir, Pd, Pt or Au with oxygen or a halogen, the gap in r²SCAN was typically 30 to 50% narrower than HSE06's, which may itself be too wide."], "structure": {"cell": {"a": 5.456, "b": 5.64, "c": 9.451, "beta": 124.56}, "sites": [["Ca", "4e", 0.2319, 0.0589, 0.7487], ["Pt", "2a", 0, 0, 0], ["Sn", "2d", 0.5, 0, 0.5], ["O", "4e", 0.1398, 0.2014, 0.4462], ["O", "4e", 0.245, 0.6999, 0.4441], ["O", "4e", 0.3537, 0.0382, 0.2471]], "relaxed_in": "r²SCAN", "starting_structure": "a calculated one from the Alexandria database"}, "values": {"host_band_gap_eV": 2.76, "stable_charges": [0, -1, -2], "further_charges_may_be_stable": true, "transition_levels": [{"charges": "0/-1", "above_valence_band_eV": null, "below_conduction_band_eV": null}, {"charges": "-1/-2", "above_valence_band_eV": 0.64, "below_conduction_band_eV": 2.12}]}, "ground_state": {"method": "r²SCAN", "program": "our DFT code", "energy_above_hull_meV_per_atom": 37, "magnetic_order": "none"}, "notes_on_the_results": {"notes": ["VASP then ran HSE06 on two of the defect's structures and on the perfect cell, with the atoms held. Those are the states that were stable in r²SCAN or might become so, and the hybrid hasn't tested any other charge. The valence-band top is the perfect cell's highest level, moved by r²SCAN's step from its k-point to the true top, and the gap of 2.8 eV is HSE06's by our DFT code. These values leave out spin–orbit coupling, which narrows the ground state's gap by 0.09 eV.", "As the Fermi level rises through the gap, the defect's charge goes from 0 to −1, then −2. (0/−1) isn't settled: at a charge of 0, a further hole may well be held like the one before it, but this method can't show by how much. (−1/−2) lies 0.64 eV above the valence-band top and 2.12 eV below the conduction-band bottom. It isn't known whether the defect can turn positive.", "Counting from the valence-band top, the study from r²SCAN's energies, in the same gap, has (0/−1) not settled; (−1/−2) at 0.73 eV. That study's energy at a charge of −1 isn't plain r²SCAN's, whose self-interaction tends to spread a carrier. The trapped hole's energy is taken from its orbital, as calculated in the same structure without that carrier.", "At a charge of −2, its 8 nearest O (at first 2.30 to 2.79 Å away) move by up to 0.3 Å outwards. At a charge of −1, with one unpaired electron and 69% of the atoms' spin on one Pt and one O, its 8 nearest O (at first 2.30 to 2.79 Å away) move by up to 0.3 Å outwards.", "With self-interaction taken out, the study in r²SCAN traps a hole 0.73 eV from the valence-band top, at a charge of −1. Methods can differ by half an eV or more on such a carrier, even on one structure."]}, "run_times": {"this_property": ["Our DFT code, r²SCAN single point (20 atoms, 36 k-points): 11 s on 4 vCPUs (AMD EPYC).", "Our DFT code, HSE06 single point with band energies (20 atoms, 40 k-points, bands at 2 k-points): 87 s on 16 vCPUs (AMD EPYC).", "Our DFT code, r²SCAN single point with band energies (20 atoms, 72 k-points, bands at 4 k-points): 14 s on 4 vCPUs (AMD EPYC).", "Our DFT code, r²SCAN DFPT Γ-point phonons, permittivity and Born charges with their ground state (20 atoms, 72 k-points, further k-points of its own for the field's response): 91 s on 16 vCPUs (AMD EPYC).", "pydefect, finite-size charge corrections, 39 runs: 2 to 5 s each on 4 vCPUs, summing to 92 s.", "Its runs, timed or not, include those on the perfect crystal, and the semilocal search for the defect's structures."]}}